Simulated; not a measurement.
{"formula": "CsBa2SnS4Cl", "space_group": "P2_1/c", "property": "an insulator's quasiparticle gap, with spin–orbit coupling", "method": {"name": "G₀W₀ with spin–orbit coupling, starting from the crystal as relaxed in r²SCAN+rVV10", "program": "dft", "run_in": "G₀W₀ with spin–orbit coupling", "as_run": ["G₀W₀ from r²SCAN, by the DFT code, on the structure that r²SCAN+rVV10 relaxed in the DFT code, with the screening's full dependence on frequency and without phonons. Each band edge is then moved as spin–orbit coupling moves it in r²SCAN."], "by_quantity": ["band gap, least direct gap: G₀W₀ from r²SCAN, plus r²SCAN's shift by spin–orbit coupling"], "in_general": "One step of many-body perturbation theory corrects the band edges, usually r²SCAN's. With elements beyond Ni, each then moves as spin–orbit coupling moves it in r²SCAN. Excitons and phonons are left out. On 23 heavy-atom crystals it missed measured gaps by 0.2 eV on average and 0.9 at worst, mostly too wide. Beyond those, CsF's was 0.8 too narrow. Copper's filled d levels make gaps about 1 eV too narrow, probably partly because our basis is incomplete. The DFT code calculates the quasiparticle levels, and r²SCAN's with and without the coupling. Our own scripts extrapolate the first in plane waves and k-points, interpolate them onto the crystal's denser bands, and add the coupling's effect.", "caveats": ["No parameter was fitted to measurement, but r²SCAN is G₀W₀'s usual start here because it came nearest to measured gaps in tests, which may have included this crystal."]}, "notes": ["G₀W₀ from r²SCAN, by the DFT code, on the structure that r²SCAN+rVV10 relaxed in the DFT code, with the screening's full dependence on frequency and without phonons. Each band edge is then moved as spin–orbit coupling moves it in r²SCAN."], "structure": {"cell": {"a": 9.986, "b": 8.824, "c": 12.534, "beta": 90.74}, "sites": [["Cs", "4e", 0.0214, 0.0844, 0.328], ["Ba", "4e", 0.2473, 0.6032, 0.4769], ["Ba", "4e", 0.4798, 0.0936, 0.3219], ["Sn", "4e", 0.2576, 0.1883, 0.5995], ["S", "4e", 0.06, 0.1746, 0.0582], ["S", "4e", 0.2809, 0.1279, 0.7852], ["S", "4e", 0.2828, 0.5387, 0.9991], ["S", "4e", 0.4466, 0.1585, 0.0619], ["Cl", "4e", 0.2832, 0.6713, 0.7262]], "relaxed_in": "r²SCAN+rVV10", "starting_structure": "a measured one from the Crystallography Open Database"}, "values": {"band_gap_by_G₀W₀_plus_r²SCAN's_shift_by_spin–orbit_coupling_in_eV": 4.49, "least_direct_gap_by_G₀W₀_plus_r²SCAN's_shift_by_spin–orbit_coupling_in_eV": 4.49, "excess_of_the_least_direct_gap_over_the_band_gap_by_G₀W₀_plus_r²SCAN's_shift_by_spin–orbit_coupling_in_eV": 0}, "notes_on_the_results": {"notes": ["Band gap in G₀W₀, with spin–orbit coupling: 4.49 eV, direct, at Γ. Other k-points, in another valley or along a flat band, lie so near an edge in energy that whether the gap is direct is too close to tell. Taken at face value, the valence band is 0.05 eV lower at the zone-boundary point k = (0, 0.5, 0.5) than at Γ, and the conduction band is 0.04 eV higher at the zone-boundary point k = (0, 0.5, 0) than at Γ. Here k is in the reciprocal axes of the conventional cell. Without the coupling the band gap is 4.51 eV. The steps and the error that follow are of that gap.", "In r²SCAN without rVV10, G₀W₀'s two edge states lie 3.17 eV apart. With bare exact exchange in place of r²SCAN's exchange and correlation they would lie 10.1 eV apart, so screening takes back 5.6 eV. The quasiparticles' weights Z are 0.77 at the top and 0.81 at the bottom.", "Convergence: 4 k-points, with the screening and the empty bands cut off at 100 eV, give an unconverged 4.49 eV. Extrapolating the mesh, from 2 and 4 points, changes that by −0.01 eV. Extrapolating the basis, by runs with harder PAW files and cutoffs of up to 260 eV on a coarser mesh, and by a remainder that is fitted to higher cutoffs in small cells, changes it by +0.03 eV. The numerical error is about ±0.06 eV, mostly from the basis."], "on_the_method": {"caveats": ["The numerical error is about ±0.06 eV, mostly from the basis."], "uncertainty_of_the_calculation": {"band gap": "0.06 eV"}}}, "run_times": {"this_calculation": ["G₀W₀@r²SCAN quasiparticle energies with their ground state, 3 runs (36 atoms): from 39 s (1 k-point, 2,656 bands, 100 eV screening cutoff) to 4.5 min (1 k-point, 2,862 bands, 105 eV screening cutoff) on 16 vCPUs (Intel Xeon), summing to 6.3 min.", "G₀W₀@r²SCAN quasiparticle energies with their ground state, 3 runs (36 atoms): from 1.7 min (4 k-points, 2,656 bands, 100 eV screening cutoff) to 11 min (1 k-point, 10,678 bands, 260 eV screening cutoff) on 60 vCPUs (AMD EPYC), summing to 18 min.", "r²SCAN single point, 2 runs (36 atoms): 11 s (12 k-points) and 19 s (36 k-points) on 16 vCPUs (Intel Xeon).", "r²SCAN single point with band energies, 5 runs (36 atoms, 12 k-points): from 18 s (bands at 3 k-points) to 99 s (bands at 55 k-points) on 16 vCPUs (Intel Xeon), summing to 5.3 min.", "r²SCAN+SOC single point with band energies (36 atoms, 12 k-points, with a search for the band edges over many further k-points): 99 s on 16 vCPUs (Intel Xeon).", "r²SCAN+rVV10 single point with band energies (36 atoms, 12 k-points, bands at 3 k-points): 11 s on 16 vCPUs (Intel Xeon).", "Together these used 21 vCPU-hours."]}}